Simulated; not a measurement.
{"formula": "ZrRh6Si4", "space_group": "P-6m2", "property": "Bader charges", "method": {"name": "r²SCAN, with Bader's analysis of the density", "program": "our DFT code", "known_error": "In our tests on over 100 crystals, our DFT code's and VASP's mean charges of an element differed by 0.01 e in the median, and by about 0.3 e at most, in perchlorates, where our DFT code's match a calculation with all the electrons."}, "notes": ["Sites are numbered by element in the order of the structure's list, and are given only where an element's atoms differ by 0.05 e or more.", "A Bader charge is not an oxidation state: in a salt it's usually smaller, and in an alloy it also counts how the atoms share the space.", "Our own script averages the atoms' charges, and gives any maximum of the density on a bond between two like atoms of a non-metal or metalloid to those atoms.", "Electrons between the atoms, as in an electride, count as an atom's unless the density has a maximum there."], "structure": {"cell": {"a": 6.932, "c": 3.716}, "sites": [["Zr", "1a", 0, 0, 0], ["Rh", "3j", 0.5325, 0.4675, 0], ["Rh", "3k", 0.1954, 0.8046, 0.5], ["Si", "1c", "1/3", "2/3", 0], ["Si", "3k", 0.8018, 0.1982, 0.5]], "relaxed_in": "r²SCAN", "starting_structure": "a calculated one, made by putting other elements into a structure from the Materials Project or the Crystallography Open Database and relaxing it with the learned potential PET-OMat"}, "values": {"mean_charges_e": {"Zr": 1.83, "Rh": -0.82, "Si": 0.77}, "charges_of_unlike_sites_e": {"Rh1": -0.71, "Rh2": -0.92, "Si1": 0.91, "Si2": 0.73}, "mean_basin_volumes_Å3": {"Zr": 14.0, "Rh": 16.5, "Si": 10.4}}, "ground_state": {"method": "r²SCAN", "program": "our DFT code", "energy_above_hull_meV_per_atom": 0, "magnetic_order": "none"}, "run_times": {"this_property": ["Our DFT code, r²SCAN single point with Bader charges (11 atoms, 637 k-points): 51 s on 4 vCPUs (AMD EPYC)."]}}